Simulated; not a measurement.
{"formula": "Mg2HgCdSe4", "space_group": "I-42m", "property": "point defect", "of": {"defect": "Hg on Cd's site"}, "method": {"name": "DD-RSH-CAM supercell at one k-point, with the atoms held where r²SCAN+rVV10 left them after a search in PBEsol, and corrected for its size", "program": "VASP 6.6.1, with our DFT code for the band gap and the permittivities, and pydefect 0.10.1 for the correction"}, "notes": ["Charges from +2 to −2 were calculated, in a supercell of 48 atoms whose images lie 11.3 Å apart. There, at one mean-value k-point, away from Γ, VASP relaxed 16 defect structures with PBEsol, and then, with r²SCAN+rVV10, the best at each charge that the defect held. A relaxation stops, often at its first step in the second functional, once it is predicted to gain under 4 meV more in the first or 8 meV in the second, and that gain is counted. One that runs out of steps may have up to 50 meV left. The size correction (after Kumagai and Oba) uses a static permittivity of 9.5 to 10.3 by axis.", "An electron that might trap itself beside it wasn't sought. This Hg has no valence electron left to give once the defect's charge is 0, so at +2 the further holes are on the host's atoms. Only the nearest neighbours are listed, so longer bonds may be left out.", "The remaining notes are on the crystal's structure and ground state.", "The gap in r²SCAN+rVV10 is typically 20 to 30% too narrow, by our tests.", "With spin–orbit coupling a gap in r²SCAN+rVV10 is usually too narrow, so it needn't be nearer the real one than the gap without."], "structure": {"cell": {"a": 6.047, "c": 11.946}, "sites": [["Mg", "4d", 0, 0.5, 0.25], ["Hg", "2a", 0, 0, 0], ["Cd", "2b", 0, 0, 0.5], ["Se", "8i", 0.2481, 0.2481, 0.3686]], "relaxed_in": "r²SCAN+rVV10", "starting_structure": "a calculated one from the Alexandria database"}, "values": {"host_band_gap_eV": 2.58, "stable_charges": [2, 0], "further_charges_may_be_stable": true, "transition_levels": [{"charges": "+2/0", "above_valence_band_eV": 0.37, "below_conduction_band_eV": 2.21}]}, "ground_state": {"method": "r²SCAN+rVV10", "program": "our DFT code", "energy_above_hull_meV_per_atom": 26, "magnetic_order": "none"}, "notes_on_the_results": {"notes": ["VASP then ran DD-RSH-CAM on two of the defect's structures and on the perfect cell, with the atoms held. Those are the states that were stable in r²SCAN or might become so, and the hybrid hasn't tested any other charge. The valence-band top is the perfect cell's highest level, moved by r²SCAN's step from its k-point to the true top, and the gap of 2.6 eV is DD-RSH-CAM's by our DFT code. These values leave out spin–orbit coupling, which narrows the ground state's gap by 0.11 eV. DD-RSH-CAM's share of exact exchange falls from 100% at short range to 17% at long range, which is the inverse of the crystal's electronic permittivity, and is half way between at 0.4 Å.", "As the Fermi level rises through the gap, the defect's charge goes from +2 to 0. (+2/0) lies 0.37 eV above the valence-band top and 2.21 eV below the conduction-band bottom. It takes more than one electron at once, and there the charge +1 lies at most 0.37 eV higher (which is what a free hole adds to the charge of 0), so the size of any negative U isn't known. No negative state was found to be stable in the gap.", "Counting from the valence-band top, the study from r²SCAN+rVV10's energies, in HSE06's gap of 2.0 eV, has no level in the gap.", "At a charge of 0, it has 4 Se at 2.67 Å, where Cd had 4 Se at 2.64 Å. At a charge of +2, it has 4 Se at 2.49 to 3.03 Å, where Cd had 4 Se at 2.64 Å, and lies 1.0 Å off the site, and 2 Se atoms have moved 0.9 Å towards the defect's site, and two Se have formed a bond of 2.43 Å."], "on_the_method": {"known_error": "This sort of defect wasn't checked systematically, but donors' levels deeper than 0.1 eV were 0.4 eV from measured ones on average, and anion vacancies' 0.2 eV."}}, "run_times": {"this_property": ["Our DFT code, r²SCAN DFPT permittivity and Born charges with their ground state (8 atoms, 75 k-points, 7×7×7 k-mesh for the density and further k-points of its own for the field's response): 2.1 min on 4 vCPUs (Intel Xeon 6975P-C).", "Our DFT code, RPA@r²SCAN dielectric matrix at one q-point with its ground state (8 atoms, 4 k-points, 911 empty bands, 150 eV screening cutoff): 22 s on 16 vCPUs (AMD EPYC).", "Our DFT code, DD-RSH-CAM single point (8 atoms, 75 k-points): 65 s on 16 vCPUs (AMD EPYC).", "Our DFT code, DD-RSH-CAM's screened stand-in single point with band energies (8 atoms, 75 k-points, bands at 1 k-point): 64 s on 16 vCPUs (AMD EPYC).", "Our DFT code, r²SCAN single point, 2 runs (8 atoms): 9 s (75 k-points) and 14 s (200 k-points) on 4 vCPUs (AMD EPYC).", "Our DFT code, r²SCAN single point with band energies, 2 runs (8 atoms, 75 k-points): 8 s (bands at 3 k-points) and 26 s (bands at 49 k-points) on 4 vCPUs (AMD EPYC).", "Our DFT code, HSE06 single point with band energies (8 atoms, 75 k-points, bands at 1 k-point): 48 s on 16 vCPUs (AMD EPYC).", "Our DFT code, r²SCAN single point with band energies (8 atoms, 5×5×5 k-mesh, bands at 4 k-points): 7 s on 4 vCPUs (Intel Xeon 6975P-C).", "Our DFT code, r²SCAN DFPT Γ-point phonons, permittivity and Born charges with their ground state (8 atoms, 75 k-points, 7×7×7 k-mesh for the density and further k-points of its own for the field's response): 2.9 min on 4 vCPUs (Intel Xeon Platinum 8488C).", "pydefect, finite-size charge corrections, 16 runs: 2 to 3 s each on 4 vCPUs (AMD EPYC), summing to 40 s.", "Its runs, timed or not, include those on the perfect crystal, and the semilocal search for the defect's structures."]}}